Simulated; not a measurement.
{"material": "amorphous Si₅₅H₃₇N₈ at 1.890 g/cm³", "nominal_atomic_percent": {"H": 37.0, "N": 8.0, "Si": 55.0}, "how_its_cells_were_made": "Learned potentials (NEPs) cooled 6 melts of about 137 atoms (starting temperature 2400 to 2700 K) at 5.5 to 96 K/ps, at the stated density. Of several coolings of each, the amorphous one of lowest energy was annealed by the learned potential PET-MAD. The amorphous ones were 5 from NEP89 and 1 from the NEP fitted to PBEsol. VASP, in r²SCAN+rVV10 without spin, then relaxed each glass's atoms at 0 K. Springs hindered gas molecules from forming while it was hot. The density is an input. So fast a quench leaves far more dangling bonds than a real film has, and the composition may really crystallise or unmix.", "cell": "Number 2 of 6. One cell's values scatter about the glass's.", "atoms_in_the_cell": {"H": 51, "N": 11, "Si": 75}, "structure": {"method": "A learned potential's quench, last relaxed in r²SCAN+rVV10 by our DFT code.", "cubic_cell_side_angstrom": 12.664, "positions_angstrom": {"H": [[4.97, 2.95, 5.56], [10.3, 3.72, 10.03], [4.49, 6.7, 8.02], [1.47, 3.39, 3.24], [2.77, 0.12, 10.91], [4.93, 1.75, 2.12], [4.69, 5.41, 10.51], [5.64, 12.38, 3.57], [3.39, 10.07, 0.97], [11.86, 1.84, 7.41], [9.02, 3.09, 6.04], [1.42, 9.27, 0.05], [3.15, 1.29, 0.46], [1.66, 9.38, 8.51], [7.4, 4.39, 5.49], [8.83, 3.15, 3.96], [12.08, 0.29, 5.56], [1.07, 9.09, 10.36], [6.45, 2.63, 3.82], [0.92, 11.81, 5.01], [4.0, 7.41, 6.1], [11.91, 4.73, 9.47], [2.9, 0.6, 3.29], [0.35, 11.88, 1.89], [11.88, 10.99, 3.69], [9.65, 6.7, 8.17], [5.22, 5.39, 5.38], [6.2, 10.27, 7.26], [2.83, 2.52, 11.36], [4.09, 9.56, 8.68], [10.29, 2.93, 8.01], [7.15, 1.1, 5.05], [3.59, 3.37, 1.61], [1.08, 3.21, 7.71], [2.59, 9.46, 2.87], [1.67, 4.11, 9.43], [2.68, 5.09, 6.68], [2.61, 2.56, 5.56], [9.97, 1.17, 6.25], [12.54, 5.0, 7.96], [11.39, 2.42, 5.2], [11.36, 3.92, 4.53], [3.08, 5.23, 3.53], [3.3, 2.38, 9.38], [0.79, 1.21, 3.91], [9.73, 5.4, 5.04], [2.46, 12.06, 2.29], [12.44, 4.92, 3.02], [12.47, 9.09, 2.13], [5.94, 10.09, 4.26], [9.99, 5.06, 6.99]], "N": [[6.06, 4.62, 7.77], [11.94, 3.12, 4.71], [4.07, 4.91, 9.87], [7.13, 6.9, 6.29], [10.0, 11.36, 5.42], [3.28, 12.56, 2.65], [12.17, 5.44, 8.79], [3.39, 4.52, 7.12], [3.57, 8.68, 11.15], [2.58, 3.4, 11.81], [10.12, 6.1, 2.55]], "Si": [[1.92, 0.19, 7.98], [7.43, 7.47, 4.62], [9.32, 3.78, 7.31], [5.47, 11.57, 7.01], [11.17, 6.83, 8.6], [10.84, 12.62, 6.29], [4.49, 5.23, 8.22], [1.86, 8.53, 11.49], [6.45, 5.29, 6.2], [9.61, 6.58, 4.16], [10.03, 2.86, 0.32], [7.57, 4.81, 10.83], [4.54, 11.38, 3.46], [11.02, 12.05, 8.59], [4.79, 10.16, 1.49], [11.21, 11.21, 12.18], [0.68, 3.13, 12.27], [3.97, 3.95, 0.3], [4.25, 0.74, 1.29], [1.7, 11.39, 6.2], [4.8, 7.58, 11.85], [3.84, 10.75, 5.59], [10.96, 8.85, 12.56], [1.44, 6.32, 11.82], [12.07, 2.0, 1.28], [7.41, 1.4, 8.45], [7.2, 0.34, 6.33], [7.64, 3.12, 3.07], [7.37, 3.79, 8.64], [7.75, 10.38, 10.22], [10.41, 2.39, 10.71], [6.41, 3.68, 12.63], [6.71, 6.99, 10.28], [9.3, 0.66, 9.67], [7.42, 9.8, 4.28], [8.39, 11.03, 6.04], [3.39, 6.18, 0.5], [9.73, 5.06, 12.12], [3.76, 2.97, 6.43], [11.09, 8.27, 4.77], [10.55, 9.79, 8.49], [12.16, 5.26, 12.51], [7.97, 12.27, 0.88], [7.76, 7.35, 7.91], [3.84, 10.03, 10.08], [3.09, 8.54, 5.78], [8.94, 6.27, 1.28], [3.78, 1.52, 8.26], [2.27, 8.21, 3.62], [0.03, 7.94, 3.07], [7.02, 5.02, 1.87], [0.27, 2.53, 3.42], [10.69, 8.33, 10.32], [8.74, 10.43, 2.39], [5.51, 0.18, 8.97], [7.96, 2.0, 1.05], [0.44, 1.97, 8.21], [8.42, 8.36, 11.13], [11.64, 12.41, 1.49], [8.29, 9.71, 7.99], [9.06, 11.86, 11.48], [6.07, 8.31, 1.1], [10.54, 10.46, 4.03], [11.79, 8.43, 7.01], [5.86, 6.77, 2.89], [5.72, 11.9, 0.3], [11.83, 5.96, 2.14], [3.56, 6.46, 2.82], [2.13, 11.73, 10.04], [12.62, 1.79, 10.49], [2.48, 4.7, 10.49], [8.45, 8.54, 0.86], [12.52, 12.08, 10.46], [5.64, 11.32, 10.71], [1.29, 9.24, 7.08]]}}, "density": {"method": "It's an input.", "g_per_cm3": 1.89}, "pressure": {"method": "The static pressure at that density, in r²SCAN+rVV10 by our DFT code.", "known_error": "It was within 1.5 GPa of VASP's in 19 films. It depends on the quench, and isn't a prediction of a deposited film's stress.", "gpa": 0.6}, "thermal_conductivity": {"method": "Calculated by the harmonic theory of Allen and Feldman, in r²SCAN+rVV10 without spin, by our plane-wave PAW DFT code. That relaxed the cell's atoms again at its volume, to 0.003 eV/Å, and found its force constants by perturbation theory, at 500 eV and the k-point (¼, ¼, ¼). They were interpolated to 4×4×4 wavevectors. The long-ranged forces of the Born charges are left out in this cell, where the filled and empty levels at that k-point, which may be a defect's, lie within 0.5 eV, and the levels there are smeared by 0.05 eV. A mode's diffusivity sums its couplings to the others by the heat flux, and we gave that sum's delta function a Gaussian's standard deviation of 1.1 meV, which is four spacings of the lower half of the modes. The modes have Bose–Einstein statistics, and the structure is frozen at every temperature. Anharmonicity, the long free paths of sound waves, any electrons' heat and a film's interfaces are left out.", "known_error": "It failed its check, and can read far too low. For 17 films of silicon nitride, silicon and carbon at room temperature, it gave a median 0.7 of the measured value, and 0.4 to 1.0 for eight in ten. It told them apart no better than one constant does. Hydrogenated silicon came out at a third of the measured value, and a bulk diamond-like carbon at under a tenth. Three carbon films read 0.8 to 1.5 at room temperature, and 0.4 to 0.9 at 100 K.", "at_300_k_w_per_m_k": 0.483, "along_x_y_and_z_at_300_k_w_per_m_k": [0.472, 0.485, 0.492], "by_temperature_w_per_m_k": {"100 K": 0.307, "150 K": 0.387, "200 K": 0.434, "250 K": 0.464, "300 K": 0.483, "400 K": 0.506, "500 K": 0.518, "600 K": 0.525}}, "run_times": ["r²SCAN+rVV10 relaxation, perturbation theory and Allen–Feldman sums in our DFT code (137 atoms): 1,956 s on 16 vCPUs (AMD EPYC)."]}